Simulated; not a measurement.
{"formula": "CaPd3In2", "space_group": "P6_3/mmc", "property": "plasma frequency and Fermi velocity", "method": {"name": "r²SCAN", "program": "The DFT code and BoltzTraP2 26.3.1", "known_error": "In our tests on 28 metals, its plasma frequencies missed the measured ones by 13% in the median and were mostly too high, most of all in the magnets Fe and FeSn, at 1.7 and 2.6 times the measured."}, "notes": ["BoltzTraP2 interpolated the bands from 220 irreducible k-points. The sums over the Fermi surface are at 300 K, without spin–orbit coupling. The plasma frequency is Drude's, unscreened. All electrons are taken to have one mean free path λ, which isn't calculated. Correlations that make electrons heavier are left out."], "caution": "The crystal's structure or ground state is in some doubt; see the notes after the results.", "structure": {"cell": {"a": 4.595, "c": 12.707}, "sites": [["Ca", "2b", 0, 0, 0.25], ["Pd", "2a", 0, 0, 0], ["Pd", "4f", "1/3", "2/3", 0.1308], ["In", "4f", "1/3", "2/3", 0.5846]], "relaxed_in": "r²SCAN", "starting_structure": "a calculated one from the Open Quantum Materials Database"}, "values": {"plasma_frequency_eV": 5.58, "rms_fermi_velocity_1e5_m_per_s": 7.85, "resistivity_times_mean_free_path_1e-16_ohm_m2": 13.1, "lowest_plasma_frequency_eV": 4.61, "highest_plasma_frequency_eV": 6.0, "resistivity_times_mean_free_path_along_best_axis_1e-16_ohm_m2": 10.9, "resistivity_times_mean_free_path_along_worst_axis_1e-16_ohm_m2": 21.6}, "ground_state": {"method": "r²SCAN", "program": "dft", "energy_above_hull_meV_per_atom": 15, "magnetic_order": "none"}, "notes_on_the_results": {"notes": ["The plasma frequency is 6.00 eV in the ab plane and 4.61 along c, with a root mean square of 5.58. On their own k-mesh, these sums have 0.37 states per eV and atom at the Fermi level.", "The resistivity times λ is 10.9 × 10⁻¹⁶ Ω m² in the ab plane and 21.6 along c, with a harmonic mean of 13.1.", "The remaining notes are on the crystal's structure and ground state.", "The crystal lies 15 meV per atom above another structure of this formula, one from our own calculations in space group P6mm."]}, "run_times": {"this_property": ["r²SCAN single point with band energies (12 atoms, 243 k-points, bands at 42 k-points): 19 s on 4 vCPUs (AMD EPYC).", "r²SCAN single point with band energies, 4 runs (12 atoms, 243 k-points): from 13 s (bands at 96 k-points) to 33 s (bands at 320 k-points) on 16 vCPUs (AMD EPYC), summing to 91 s.", "BoltzTraP2, band interpolation and Boltzmann transport, 3 runs (12 atoms, 8 bands): from 14 s (220 irreducible k-points) to 15 s (96 irreducible k-points) on 4 vCPUs (AMD EPYC), summing to 44 s.", "Together these used 28 vCPU-minutes."]}}